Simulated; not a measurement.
{"formula": "C11H9ClN2O4", "space_group": "P-1", "property": "relaxed structure and formation energy", "method": {"name": "r²SCAN+rVV10", "program": "dft", "known_error": "On molecular and organic crystals with hydrogen in our tests, none with a Hubbard U, it put 14 formation energies 0.1 eV per atom below their measured enthalpies, and made volumes 5% too small, on average. Its competing phases and elements may have used any of our builds. Put on one zero, their energies agreed within 0.13 meV per atom in nine of ten, but about one magnetic run in fifty ended in another state."}, "notes": ["The hull is built from a list of measured and predicted phases of these elements, in the same method. Most of those were relaxed by a learned potential and then loosely by DFT, which in a few left the potential's cell as it was.", "The formation energy leaves out zero-point energy, which matters with so much hydrogen.", "The cohesive energy is relative to free atoms, and not to free molecules.", "An organic compound can lie far above the hull and still keep, since its bonds change only over high barriers.", "The groups are judged by their atoms' distances, and leave out bonds to metals.", "A label such as C1 counts that element's sites, in the structure's order.", "The formation energy is relative to graphite, H₂ molecules, O₂ molecules, N₂ molecules and Cl₂ molecules.", "Our list of phases has no other structure of this formula, so none was compared."], "caution": "Some of these results are doubtful; see the notes after them.", "values": {"formation_energy_eV_per_atom": -0.081, "energy_above_hull_meV_per_atom": 510, "cohesive_energy_eV_per_atom": 4.83, "band_gap_eV": 1.43, "gap_is_direct": false, "least_direct_gap_eV": 1.45, "density_g_per_cm3": 1.66, "volume_Å3_per_atom": 9.97, "magnetic_order": "none", "covalent_groups_of_non_metals_per_formula_unit": {"C11H9ClN2O4": 1}, "dimensions_of_bonding": 0, "is_polar": false, "nearest_neighbours_Å": {"C–H": 1.08, "O–N": 1.22, "C–N": 1.32, "C–C": 1.36, "C–Cl": 1.73}, "neighbours": {"C1 and C2": "3 C at 1.36 to 1.50 Å", "C3, C4, C5 and C8": "1 H at 1.08 Å and 2 C at 1.36 to 1.44 Å (C–C–C 118 to 129°)", "C6 and C7": "1 N at 1.32 to 1.46 Å and 2 C at 1.39 to 1.48 Å", "C9": "2 H at 1.09 Å (108° apart), 1 O at 1.44 Å and 1 C at 1.50 Å (O–C–C 106°)", "C10": "2 C at 1.38 and 1.39 Å (123° apart) and 1 Cl at 1.73 Å", "C11": "3 H at 1.09 Å and 1 C at 1.48 Å", "H1, H2, H3, H4, H5, H6, H7, H8 and H9": "1 C at 1.08 to 1.09 Å", "O1, O3 and O4": "1 N at 1.22 to 1.23 Å", "O2": "1 N at 1.43 Å and 1 C at 1.44 Å (N–O–C 106°)", "N1": "2 O at 1.22 and 1.43 Å and 1 C at 1.32 Å", "N2": "2 O at 1.23 Å (124° apart) and 1 C at 1.46 Å", "Cl": "1 C at 1.73 Å"}, "lowest_mixture_of_other_formulas": [{"formula": "NH4HCO3", "space_group": "Pccn", "share_of_atoms": 0.37, "formation_energy_eV_per_atom": -0.965, "structure_is_from": "the Materials Project"}, {"formula": "C", "share_of_atoms": 0.352}, {"formula": "NH4Cl", "space_group": "P-43m", "share_of_atoms": 0.222, "formation_energy_eV_per_atom": -0.706, "structure_is_from": "the Materials Project"}, {"formula": "CO2", "space_group": "Pa-3", "share_of_atoms": 0.056, "formation_energy_eV_per_atom": -1.384, "structure_is_from": "the Materials Project"}], "energy_above_that_mixture_meV_per_atom": 510}, "structure": {"cell": {"a": 7.49, "b": 7.184, "c": 11.179, "alpha": 107.3, "beta": 98.57, "gamma": 104.9}, "sites": [["C", "2i", 0.035, 0.3974, 0.1834], ["C", "2i", 0.0353, 0.2064, 0.9541], ["C", "2i", 0.078, 0.0679, 0.7335], ["C", "2i", 0.1172, 0.0126, 0.317], ["C", "2i", 0.12, 0.3232, 0.0889], ["C", "2i", 0.1363, 0.5215, 0.3126], ["C", "2i", 0.1501, 0.1683, 0.8656], ["C", "2i", 0.1625, 0.8701, 0.1011], ["C", "2i", 0.17, 0.62, 0.822], ["C", "2i", 0.2335, 0.9798, 0.2321], ["C", "2i", 0.3403, 0.5854, 0.3778], ["H", "2i", 0.1758, 0.1001, 0.4189], ["H", "2i", 0.1743, 0.0477, 0.6711], ["H", "2i", 0.232, 0.5634, 0.8932], ["H", "2i", 0.2629, 0.851, 0.0422], ["H", "2i", 0.2604, 0.777, 0.8414], ["H", "2i", 0.2728, 0.3622, 0.1192], ["H", "2i", 0.3542, 0.5561, 0.4686], ["H", "2i", 0.4153, 0.5018, 0.3169], ["H", "2i", 0.4087, 0.7501, 0.401], ["O", "2i", 0.0462, 0.7043, 0.4892], ["O", "2i", 0.1738, 0.4942, 0.6964], ["O", "2i", 0.4254, 0.1835, 0.9975], ["O", "2i", 0.4521, 0.3336, 0.8562], ["N", "2i", 0.0182, 0.5863, 0.3787], ["N", "2i", 0.3568, 0.2348, 0.9104], ["Cl", "2i", 0.4782, 0.0879, 0.2939]], "relaxed_in": "r²SCAN+rVV10", "before_relaxation": {"source": "a measured one from the Crystallography Open Database", "space_group": "P-1", "cell": {"a": 7.661, "b": 7.734, "c": 10.913, "alpha": 106.5, "beta": 96.78, "gamma": 106.6}, "sites": [["C", "2i", 0.0342, 0.3981, 0.178], ["C", "2i", 0.0377, 0.2032, 0.9494], ["C", "2i", 0.0869, 0.0517, 0.7318], ["C", "2i", 0.102, 0.0199, 0.3195], ["C", "2i", 0.1179, 0.3208, 0.0857], ["C", "2i", 0.1316, 0.5184, 0.3085], ["C", "2i", 0.1525, 0.1572, 0.8627], ["C", "2i", 0.1534, 0.8681, 0.1066], ["C", "2i", 0.1651, 0.6126, 0.8284], ["C", "2i", 0.2186, 0.9782, 0.2377], ["C", "2i", 0.3281, 0.5717, 0.3742], ["H", "2i", 0.1496, 0.0945, 0.4071], ["H", "2i", 0.1697, 0.0289, 0.6785], ["H", "2i", 0.2085, 0.5719, 0.8991], ["H", "2i", 0.2373, 0.8413, 0.0553], ["H", "2i", 0.2443, 0.7424, 0.8427], ["H", "2i", 0.2451, 0.3462, 0.113], ["H", "2i", 0.349, 0.6552, 0.4625], ["H", "2i", 0.3555, 0.4584, 0.3752], ["H", "2i", 0.4079, 0.6362, 0.3278], ["O", "2i", 0.0417, 0.6982, 0.4839], ["O", "2i", 0.1679, 0.4856, 0.7037], ["O", "2i", 0.4183, 0.1621, 0.9896], ["O", "2i", 0.4525, 0.3346, 0.8673], ["N", "2i", 0.0171, 0.5845, 0.3715], ["N", "2i", 0.3557, 0.2234, 0.9108], ["Cl", "2i", 0.4581, 0.0724, 0.3002]]}}, "measured": ["The calculation began from the structure of COD 4025981 (Journal of Organic Chemistry, 2011, doi:10.1021/jo1018393)."], "notes_on_the_results": {"notes": ["DFT reaches this structure both by itself and after a learned potential has taken the relaxation's first steps. No distortion of lower symmetry was looked for, except any that an order of spins or orbitals brings, so the crystal may be unstable against one.", "Its volume ends 7% smaller and its cell's b ends 7% shorter than in the measured structure from which it began. The calculation leaves out thermal and zero-point expansion.", "The strongest bonds, judged by their lengths, form separate C₁₁H₉O₄N₂Cl groups, and the shortest contact between those is H–O at 2.50 Å. Between atoms other than H it is O–N at 2.88 Å.", "No moments survive from a start with parallel spins.", "The band gap is indirect, from the zone-boundary point k = (0.5, 0, 0) to the zone-boundary point k = (0, 0, 0.5). The least direct gap lies at the zone-boundary point k = (0.5, 0, 0). Here k is in the reciprocal axes of the conventional cell.", "In our tests on crystals of molecules, so narrow a gap in r²SCAN+rVV10 was typically 25 to 40% narrower than HSE06's, which may itself be too narrow."]}, "run_times": {"relaxation_and_ground_state": ["The learned potential PET-MAD, first guess at the structure, which DFT may not use (54 atoms): 34 s on 4 vCPUs (AMD EPYC).", "r²SCAN+rVV10 single point, 2 runs (54 atoms, 18 k-points, spin-polarised): 13 s each on 16 vCPUs (AMD EPYC).", "r²SCAN+rVV10 relaxation, 5 runs (54 atoms): from 9 s (18 k-points, 2 steps) to 37 s (18 k-points, 17 steps) on 16 vCPUs (AMD EPYC), summing to 1.9 min.", "r²SCAN+rVV10 single point with band energies, 2 runs (54 atoms, 18 k-points): 12 s (bands at 30 k-points) and 31 s (bands at 108 k-points) on 16 vCPUs (AMD EPYC).", "Together these used 51 vCPU-minutes."]}}